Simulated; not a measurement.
{"formula": "Ba2SrUO6", "space_group": "Fm-3m", "property": "spin–orbit splittings at the band edges", "method": {"name": "r²SCAN with spin–orbit coupling", "program": "dft", "known_error": "In our tests on 11 semiconductors with no atom heavier than tellurium, r²SCAN's split-off energies were typically 5% under the measured ones (in Carrier and Wei, arXiv:cond-mat/0403409), while its gaps are usually too narrow, and its spin splittings have had only one test against measurement (Sakano et al., arXiv:1205.3005)."}, "notes": ["The bands, and so the gap, were made self-consistent with spin–orbit coupling, with no atom moved.", "The crystal has an inversion, which with time reversal keeps every level twofold, so no band's spins are split.", "The remaining notes are on the crystal's structure and ground state.", "A real form can lie above another if it is made at high pressure or temperature. DFT can also misrank two forms, as r²SCAN puts rutile above anatase, and hcp Co above bcc.", "Where empty 5f levels set the gap, that in r²SCAN can be far narrower than a hybrid functional's, and we haven't tested it against measurement.", "With spin–orbit coupling a gap in r²SCAN is usually too narrow, so it needn't be nearer the real one than the gap without."], "caution": "The crystal's structure or ground state is in some doubt; see the notes after the results.", "structure": {"cell": {"a": 8.913}, "sites": [["Ba", "8c", 0.25, 0.25, 0.25], ["Sr", "4a", 0, 0, 0], ["U", "4b", 0.5, 0.5, 0.5], ["O", "24e", 0.2674, 0, 0]], "relaxed_in": "r²SCAN", "starting_structure": "a calculated one from the Materials Project"}, "values": {"r²SCAN_gap_without_the_coupling_eV": 2.52, "r²SCAN_gap_with_the_coupling_eV": 2.18, "valence_top_at": "W", "conduction_bottom_at": "L", "valence_spin_splitting_meV": 0, "valence_spin_splitting_coefficient_α_eV_Å": 0, "conduction_spin_splitting_meV": 0, "conduction_spin_splitting_coefficient_α_eV_Å": 0}, "ground_state": {"method": "r²SCAN", "program": "dft", "energy_above_hull_meV_per_atom": 74, "magnetic_order": "none"}, "notes_on_the_results": {"notes": ["Without the coupling, the valence edge at X has three levels within 107 meV. With it, the second pair of levels there lies 65 meV lower than the first, and the third 737 meV lower. The closest fit to one threefold level has a split-off energy of 699 meV. That doesn't count as a value, since without the coupling another level lies 381 meV lower, and the coupling here may be strong enough to mingle the two.", "Without the coupling, the conduction edge isn't a threefold level that lies clear of the other bands, so it gets no split-off energy.", "The remaining notes are on the crystal's structure and ground state.", "The crystal lies 74 meV per atom above another structure of this formula, one from the Materials Project in space group P2_1/c."]}, "run_times": {"this_property": ["r²SCAN+SOC single point with band energies (10 atoms, 4×4×4 k-mesh, with a search for the band edges over many further k-points): 7 s on 16 vCPUs (AMD EPYC)."]}}